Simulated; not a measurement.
{"formula": "Nb8Al", "space_group": "Fmmm", "property": "plasma frequency and Fermi velocity", "method": {"name": "r²SCAN", "program": "The DFT code and BoltzTraP2 26.3.1", "known_error": "In our tests on 28 metals, its plasma frequencies missed the measured ones by 13% in the median and were mostly too high, most of all in the magnets Fe and FeSn, at 1.7 and 2.6 times the measured."}, "notes": ["BoltzTraP2 interpolated the bands from 4445 irreducible k-points. The sums over the Fermi surface are at 300 K, without spin–orbit coupling. The plasma frequency is Drude's, unscreened. All electrons are taken to have one mean free path λ, which isn't calculated. Correlations that make electrons heavier are left out."], "values": {"plasma_frequency_eV": 3.69, "rms_fermi_velocity_1e5_m_per_s": 3.14, "resistivity_times_mean_free_path_1e-16_ohm_m2": 12.2, "lowest_plasma_frequency_eV": 3.22, "highest_plasma_frequency_eV": 3.92, "resistivity_times_mean_free_path_along_best_axis_1e-16_ohm_m2": 11.0, "resistivity_times_mean_free_path_along_worst_axis_1e-16_ohm_m2": 15.4}, "structure": {"cell": {"a": 4.615, "b": 9.841, "c": 14.116}, "sites": [["Nb", "8h", 0, 0.3277, 0], ["Nb", "8i", 0, 0, 0.339], ["Nb", "16m", 0, 0.1649, 0.1664], ["Al", "4a", 0, 0, 0]], "relaxed_in": "r²SCAN", "starting_structure": "a calculated one from the Alexandria database"}, "ground_state": {"method": "r²SCAN", "program": "dft", "energy_above_hull_meV_per_atom": 54, "magnetic_order": "none"}, "notes_on_the_results": {"notes": ["The plasma frequency is 3.92 eV along a, 3.89 along b and 3.22 along c, with a root mean square of 3.69. On their own k-mesh, these sums have 0.94 states per eV and atom at the Fermi level.", "The resistivity times λ is 11.0 × 10⁻¹⁶ Ω m² along b, 11.1 along a and 15.4 along c, with a harmonic mean of 12.2."]}, "run_times": {"this_property": ["r²SCAN single point with band energies (9 atoms, 324 k-points, bands at 90 k-points): 21 s on 4 vCPUs (AMD EPYC).", "r²SCAN single point with band energies, 11 runs (9 atoms, 324 k-points): from 11 s (bands at 320 k-points) to 30 s (bands at 1,481 k-points) on 16 vCPUs (AMD EPYC), summing to 3.7 min.", "BoltzTraP2, band interpolation and Boltzmann transport, 4 runs (9 atoms): from 3 s (7 bands, 90 irreducible k-points) to 13 s (8 bands, 1,632 irreducible k-points) on 4 vCPUs (AMD EPYC), summing to 24 s.", "BoltzTraP2, band interpolation and Boltzmann transport (9 atoms, 8 bands, 4,445 irreducible k-points): 65 s on 32 vCPUs (AMD EPYC).", "Together these used 97 vCPU-minutes."]}}